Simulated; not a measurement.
{"material": "amorphous Ge₂₈Te₄₅S₁₇Se₁₀", "nominal_atomic_percent": {"Ge": 28.0, "S": 17.0, "Se": 10.0, "Te": 45.0}, "how_its_cells_were_made": "A learned potential (a NEP) cooled 6 melts of about 100 atoms (starting temperature 1200 K) at 0.7 K/ps, under 0.3 GPa, and another, PET-MAD, annealed them. VASP, in r²SCAN+rVV10 without spin, then relaxed each glass's atoms and volume at 0 K. The melts were cooled under a load, which was chosen to bring six trial glasses near their measured densities. So fast a quench leaves more disorder than a real glass has, and the composition may really crystallise or unmix.", "cell": "Number 6 of 6. One cell's values scatter about the glass's.", "atoms_in_the_cell": {"Ge": 28, "S": 17, "Se": 10, "Te": 45}, "structure": {"method": "A learned potential's quench, last relaxed in r²SCAN+rVV10 by our DFT code.", "cubic_cell_side_angstrom": 14.786, "positions_angstrom": {"Ge": [[5.86, 9.29, 11.33], [14.0, 9.16, 14.64], [3.28, 2.29, 4.17], [1.68, 11.01, 6.83], [11.84, 9.47, 4.83], [0.81, 1.89, 4.18], [10.75, 8.53, 1.14], [9.82, 12.21, 6.69], [5.63, 3.49, 12.73], [8.21, 8.41, 13.71], [3.83, 6.2, 11.81], [11.04, 11.75, 13.6], [14.68, 12.05, 9.7], [0.49, 6.14, 13.22], [5.23, 0.78, 10.11], [7.49, 11.21, 9.14], [9.34, 4.17, 7.47], [8.17, 8.4, 3.88], [14.65, 4.58, 6.03], [10.93, 11.81, 9.98], [6.53, 12.73, 10.74], [9.31, 2.77, 4.41], [12.3, 4.01, 9.44], [10.22, 10.84, 2.04], [14.76, 14.07, 12.76], [6.32, 2.42, 1.58], [2.73, 14.21, 5.84], [13.76, 2.79, 13.01]], "S": [[14.27, 2.38, 5.94], [10.86, 13.32, 8.37], [3.56, 12.18, 6.32], [14.44, 14.13, 10.42], [13.44, 4.88, 13.72], [9.75, 12.41, 0.5], [4.38, 0.39, 4.67], [4.73, 5.3, 13.66], [0.0, 12.36, 7.46], [5.9, 9.6, 9.11], [6.27, 11.21, 12.46], [7.06, 2.58, 14.2], [1.73, 5.44, 11.49], [12.89, 7.88, 1.33], [10.34, 4.47, 5.47], [9.37, 10.19, 9.83], [7.59, 12.1, 7.12]], "Se": [[10.59, 9.93, 6.78], [7.16, 3.5, 7.04], [4.39, 13.32, 9.93], [12.86, 10.52, 10.17], [4.69, 1.79, 8.0], [3.81, 8.56, 12.25], [7.42, 7.52, 11.7], [10.53, 13.25, 11.86], [10.54, 7.69, 3.69], [14.22, 8.12, 12.5]], "Te": [[13.59, 11.74, 14.12], [4.79, 5.42, 9.55], [3.77, 1.85, 11.97], [1.97, 9.0, 8.38], [2.4, 12.83, 12.99], [9.48, 4.17, 12.56], [9.23, 6.51, 0.37], [11.21, 1.63, 3.06], [8.19, 1.1, 6.05], [3.88, 4.64, 5.14], [10.61, 2.26, 8.68], [10.98, 5.81, 10.98], [4.33, 12.14, 1.74], [6.22, 7.54, 2.04], [10.67, 9.23, 13.11], [12.49, 11.37, 3.22], [1.76, 6.46, 0.68], [9.37, 6.48, 8.7], [14.76, 3.24, 2.12], [5.33, 9.44, 5.64], [3.73, 2.76, 1.62], [2.33, 0.87, 7.99], [0.64, 14.08, 4.25], [5.74, 13.85, 0.11], [6.43, 9.72, 0.37], [8.19, 11.01, 3.69], [11.69, 1.33, 13.72], [1.74, 12.75, 0.95], [14.05, 8.38, 5.74], [7.29, 0.07, 2.12], [14.35, 5.59, 3.66], [7.51, 4.16, 3.12], [2.14, 5.02, 7.22], [10.0, 13.84, 4.68], [1.85, 10.68, 10.69], [1.7, 9.23, 0.68], [1.06, 10.07, 4.45], [14.32, 2.84, 10.47], [3.81, 8.62, 3.45], [1.03, 1.58, 13.94], [10.66, 3.11, 0.74], [7.08, 4.11, 10.65], [7.67, 0.24, 10.91], [13.05, 5.82, 7.69], [7.07, 7.35, 6.0]]}}, "density": {"method": "The volume that VASP's r²SCAN+rVV10 gave after the learned potential's quench.", "known_error": "It was about 4% under the measured density in 32 chalcogenide glasses and films.", "g_per_cm3": 4.68}, "thermal_conductivity": {"method": "Calculated by the harmonic theory of Allen and Feldman, in r²SCAN+rVV10 without spin, by our plane-wave PAW DFT code. That relaxed the cell's atoms again at its volume, to 0.003 eV/Å, and found its force constants by perturbation theory, at 300 eV and Γ. They were interpolated to 4×4×4 wavevectors. The long-ranged forces of the Born charges are left out in this cell, where the filled and empty levels at that k-point, which may be a defect's, lie within 0.5 eV, and the levels there are smeared by 0.05 eV. A mode's diffusivity sums its couplings to the others by the heat flux, and we gave that sum's delta function a Gaussian's standard deviation of 0.38 meV, which is four spacings of the lower half of the modes. The modes have Bose–Einstein statistics, and the structure is frozen at every temperature. Anharmonicity, the long free paths of sound waves, any electrons' heat and a film's interfaces are left out.", "known_error": "It usually reads low, and it failed its check on changes. For about 35 chalcogenide glasses and films at room temperature, it gave a median of about 0.75 of the measured value, and 0.6 to 1.15 for eight in ten. Most bulk selenides read about 0.7, as did Ge₂Sb₂Te₅, the best-measured film, while one laboratory's films and two Te-rich glasses mostly read high. It followed the changes among bulk Ge–Ga–Se glasses, but among like tellurides it did worse than assuming none. Other temperatures are unchecked, and many such glasses soften or crystallise below 600 K.", "at_300_k_w_per_m_k": 0.129, "along_x_y_and_z_at_300_k_w_per_m_k": [0.129, 0.118, 0.141], "by_temperature_w_per_m_k": {"100 K": 0.12, "150 K": 0.125, "200 K": 0.127, "250 K": 0.129, "300 K": 0.129, "400 K": 0.13, "500 K": 0.13, "600 K": 0.13}}, "run_times": ["r²SCAN+rVV10 relaxation, perturbation theory and Allen–Feldman sums in our DFT code (100 atoms): 1,029 s on 16 vCPUs (AMD EPYC)."]}